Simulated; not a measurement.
{"formula": "Zn2Sn2SbAs3", "space_group": "C2", "property": "Mössbauer parameters", "of": {"nucleus": "119Sn"}, "method": {"name": "r²SCAN+rVV10", "program": "dft", "known_error": "In our tests its isomer shifts missed 27 measured ones by 0.12 mm/s on average, and its splittings were typically a quarter off, and too large for tin(II)."}, "notes": ["The parameters are for atoms at rest. Velocities are for the γ ray of 23.87 keV. The splitting has the sign of eQVzz, for the excited level's tabulated quadrupole moment Q of −132 mb (Stone, IAEA, INDC(NDS)-0833, 2021).", "The isomer shift is against CaSnO₃ or SnO₂, from the density at the nucleus by a straight line that is fitted to the measured shifts of 27 sites. How well it ranks similar crystals hasn't been tested.", "Spin–orbit coupling is left out, which can move the gradients at and beside Sn and Sb. In our tests it moved some heavy elements' by next to nothing, and Bi's in Bi₂Se₃ by over half.", "The remaining notes are on the crystal's structure and ground state.", "The ground state's two gaps alone don't show whether spin–orbit coupling has inverted the bands.", "With spin–orbit coupling a gap in r²SCAN+rVV10 is usually too narrow, unless the bands are inverted, so it needn't be nearer the real one than the gap without."], "caution": "The crystal's structure or ground state is in some doubt; see the notes after the results.", "structure": {"cell": {"a": 13.328, "b": 5.943, "c": 5.956, "beta": 116.46}, "sites": [["Zn", "4c", 0.1314, 0, 0.8672], ["Sn", "4c", 0.1276, 0.4761, 0.3874], ["Sb", "2a", 0, 0.7682, 0], ["As", "2b", 0, 0.2106, 0.5], ["As", "4c", 0.2498, 0.7372, 0.7707]], "relaxed_in": "r²SCAN+rVV10", "starting_structure": "a calculated one from the Open Quantum Materials Database"}, "values": {"sites": {"Sn": {"isomer_shift_mm_per_s": 1.85, "quadrupole_splitting_mm_per_s": 0.21, "Vzz_1e21_V_per_m2": -2.5, "asymmetry": 0.29, "Vzz_axis": "at 54° to its shortest bond (to As)"}}}, "ground_state": {"method": "r²SCAN+rVV10", "program": "dft", "energy_above_hull_meV_per_atom": 14, "magnetic_order": "none"}, "notes_on_the_results": {"notes": ["By Löwdin's projections, Sn's valence shell holds 1.33 s and 2.27 p electrons, of which the p orbital along the axis of Vzz holds 0.79 electrons, and the two across it 0.74 each on average. These counts move charge from anions to cations, so they compare only between sites with like neighbours, and to about 0.03 electron. In our tests an imbalance of under 0.2 electron followed the gradient poorly. In a few test crystals an s electron was worth about +3.6 mm/s of shift, and a p electron −0.4.", "The remaining notes are on the crystal's structure and ground state.", "In r²SCAN+rVV10, a gap as narrow as this crystal's is often half the real one, or less."]}, "run_times": {"this_property": ["r²SCAN+rVV10 single point with electric field gradients (8 atoms, 200 k-points): 34 s on 4 vCPUs (AMD EPYC).", "r²SCAN+rVV10 single point (8 atoms, 200 k-points): 47 s on 4 vCPUs (AMD EPYC).", "Together these used 5.4 vCPU-minutes."]}}